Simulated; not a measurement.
{"formula": "Ba3InGe", "space_group": "Fmmm", "property": "orbital make-up of the electronic states", "method": {"name": "r²SCAN, with Löwdin's projections of the states", "program": "our DFT code", "known_error": "In our tests on 61 crystals, our DFT code and VASP agreed within 0.05 eV on a centre and 1 point on a share nine times in ten, but another choice of orbitals often changes a share by 10 to 60% of itself, and typically moves a centre by 0.1 eV, or by 0.3 for an early metal's d and 0.7 for a metal's p."}, "notes": ["Our DFT code projects the states on free atoms' orbitals, made orthogonal by Löwdin's method, and our own script averages over energy, so counts and shares are approximate.", "A shell's centre is the mean energy of the middle 80% of its filled states, over all its element's atoms, and its marks are the means around their 10% and 90% points. Its count includes its share of the bonds, so a formally empty shell has one too.", "Energies are from the Fermi level, and states are counted down to −17 eV. A shell may have gaps between its marks, so its centre is a mean and needn't be a level. Weight in a distant band can pull a mark far out, and the centre too.", "Densities of states are of both spins, and are converged to about 5%, except beside narrow peaks and in dips. Those at the Fermi level are averaged over about 0.1 eV, so beside a steep edge they take in its tail.", "The rest of the states lies in shells that aren't named, such as most elements' outer s, or in no orbital, as between the atoms. Most metals' empty p shells aren't projected on, so their neighbours' counts and shares take in part of that weight.", "The empty d shell of Ba is projected on for the shares, and not for the counts.", "The d shell of Ba is wide enough to take in part of the neighbours' states, so its weight at the Fermi level can be too high.", "These states are calculated without spin–orbit coupling, which would split Ba 5p and In 5p."], "caution": "The crystal's structure or ground state is in some doubt; see the notes after the results.", "values": {"filled_shells": {"Ba 5p": {"electrons_per_atom": 6.0, "centre_eV": -14.16, "lower_mark_eV": -14.6, "upper_mark_eV": -13.7}, "In 5s": {"electrons_per_atom": 1.5, "centre_eV": -5.01, "lower_mark_eV": -6.0, "upper_mark_eV": -3.1}, "In 5p": {"electrons_per_atom": 3.0, "centre_eV": -1.06, "lower_mark_eV": -4.4, "upper_mark_eV": -0.2}, "Ge 4s": {"electrons_per_atom": 1.8, "centre_eV": -7.32, "lower_mark_eV": -7.7, "upper_mark_eV": -6.9}, "Ge 4p": {"electrons_per_atom": 4.1, "centre_eV": -1.07, "lower_mark_eV": -2.6, "upper_mark_eV": -0.4}}, "states_at_the_fermi_level_per_eV_per_atom": 0.57, "mean_states_per_eV_per_atom_in_ranges_from_the_fermi_level": {"−1.5 to 0 eV": 0.95, "−0.3 to 0 eV": 0.64, "0 to 0.3 eV": 0.63, "0 to 1.5 eV": 0.69}, "shares_at_the_fermi_level_percent": {"Ba 5d": 47, "In 5p": 26, "Ge 4p": 19, "the rest": 7}, "states_at_the_fermi_level_per_eV_per_atom_of_its_element": {"Ba 5d": 0.44, "In 5s": 0.011, "In 5p": 0.75, "Ge 4s": 0.014, "Ge 4p": 0.54}}, "structure": {"cell": {"a": 7.833, "b": 10.863, "c": 18.483}, "sites": [["Ba", "8i", 0, 0, 0.2003], ["Ba", "16m", 0, 0.1967, 0.3968], ["In", "8g", 0.1791, 0, 0], ["Ge", "8f", 0.25, 0.25, 0.25]], "relaxed_in": "r²SCAN", "starting_structure": "a calculated one from the Alexandria database"}, "ground_state": {"method": "r²SCAN", "program": "our DFT code", "energy_above_hull_meV_per_atom": 64, "magnetic_order": "ferromagnetic", "kind_of_order_is_decided_in_this_method": false}, "notes_on_the_results": {"notes": ["Within 1.5 eV of the Fermi level the density of states, per eV and atom and averaged over about 0.1 eV, is highest (1.34) at −1.05 eV. It stays above half of that from −1.78 to −0.18 eV, which reaches beyond those 1.5 eV. Within 1.5 eV of the Fermi level it is lowest (0.41) at +0.55 eV.", "The remaining notes are on the crystal's structure and ground state.", "The magnetic order is undecided, since no order with opposed spins was tried. DFT often gives a metal weak moments that the real one lacks, so this one's may not be real."]}, "run_times": {"this_property": ["Our DFT code, r²SCAN single point with density of states, 2 runs (10 atoms, 6×6×6 k-mesh, 11×11×11 k-mesh for the density of states, spin-polarised): 1.7 to 1.9 min each on 16 vCPUs (AMD EPYC).", "Of these, the runs added for the analysis of the shells (methods run: r²SCAN) used 28 vCPU-minutes.", "Of these, the runs added for the analysis of the Fermi level (methods run: r²SCAN) used 31 vCPU-minutes.", "A calculation may also rest on runs that weren't added for it."]}}